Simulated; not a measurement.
{"formula": "CrAsTe", "space_group": "P2_13", "property": "lattice thermal conductivity", "of": {"temperature_K": 600}, "method": {"name": "the phonons' Boltzmann equation with three-phonon, four-phonon and isotope scattering but none by spins, and wave-like tunnelling between branches, on forces from r²SCAN", "program": "The DFT code, phono3py 4.13 and FourPhonon 1.3, with our own scripts for the force constants", "known_error": "In our test of r²SCAN near 300 K on 44 crystals that are bonded in three dimensions, it lay typically 13% above single crystals' measured values and 50% above polycrystals', and one in ten was off by a factor of 2. None of those was a metal or a magnet, or held hydrogen."}, "notes": ["The crystal is taken as perfectly ordered, and any mixing of its elements on one kind of site, as in a solid solution, would usually lower the conductivity, and greatly if their masses differ widely.", "The conductivity is a mean over directions, for the perfect lattice as it is at 0 K, whether or not that survives to this temperature.", "The force constants were fitted to the forces in 90 randomly displaced supercells, with Born charges found by perturbation theory with PBEsol+U, on the crystal as relaxed in that, with a U of 2.8 eV on Cr.", "The forces are those of the ferromagnetic state that was calculated, at 0 K. Heat that the spins carry is left out, and so is their scattering of phonons. That scattering would lower the lattice's part, above all where the spins are disordered. In our test at 300 K, MnF₂, MnO and MnTe, and NiO and Fe₂O₃ with a U, came out at 0.7 to 1.4 times their measured conductivities, but Cr₂O₃ at 3.4 times.", "The strongest bonds set the cubic forces' share, which says little of a loosely held atom.", "The carriers' medians are weighted by the heat that each mode carries, and that of the free path needn't be the product of the other two. These medians follow whichever modes still carry the heat, so more scattering can raise them.", "Branches are counted from the lowest at each wavevector.", "The phonons' mesh has 729 wavevectors, and a listed mode's share of the heat is that of all its equivalent wavevectors together. The modes nearest Γ also stand for the longer waves that the mesh misses, so their shares, and those of the lowest frequencies, depend on the mesh.", "Tunnelling between branches is in the conductivity, and is left out of the shares of the heat and of the medians.", "The grains' walls are taken to scatter every phonon.", "The heat capacity and the diffusivity too are the vibrations' alone.", "Wavevectors q are in the reciprocal axes of the conventional cell.", "The values leave out spin–orbit coupling.", "The remaining notes are on the crystal's structure and ground state.", "r²SCAN can choose the wrong magnetic order, or give one to a crystal that really has none."], "caution": "The crystal's structure or ground state is in some doubt; see the notes after the results.", "values": {"conductivity_W_per_m_K": 7.3, "isotopically_pure_conductivity_W_per_m_K": 7.4, "conductivity_in_100_nm_grains_W_per_m_K": 4.4, "frequency_below_which_heat_is_carried_in_100_nm_grains_cm-1": {"50%": 64, "90%": 103}, "percent_of_heat_by_the_lowest_three_branches_in_100_nm_grains": 77, "lattice_thermal_diffusivity_mm2_per_s": 3.9, "isochoric_heat_capacity_MJ_per_m3_K": 1.88, "heat_carriers": {"median_free_path_nm": 69, "median_speed_km_per_s": 2.4, "median_lifetime_ps": 27, "percent_of_heat_capacity_that_carries_half_the_heat": 1.7}, "frequency_below_which_heat_is_carried_cm-1": {"50%": 60, "90%": 89}, "percent_of_heat_by_frequency_cm-1": {"0 to 40": 22, "40 to 60": 26, "60 to 80": 35, "80 to 100": 10, "100 to 120": 4, "over 120": 3}, "percent_of_heat_by_branch": {"1": 32, "2": 26, "3": 26, "4": 5, "5": 2, "6": 1, "7 to 36": 7}, "modes_that_carry_the_most_heat": [{"branch": 3, "at": "q = (1/9, 1/9, 0)", "equivalent_wavevectors": 12, "frequency_cm-1": 38, "speed_km_per_s": 4.5, "lifetime_ps": 34, "percent_of_heat": 4.0}, {"branch": 3, "at": "q = (1/9, 0, 0)", "equivalent_wavevectors": 6, "frequency_cm-1": 29, "speed_km_per_s": 4.9, "lifetime_ps": 45, "percent_of_heat": 3.5}, {"branch": 3, "at": "q = (2/9, 1/9, 1/9)", "equivalent_wavevectors": 24, "frequency_cm-1": 64, "speed_km_per_s": 4.0, "lifetime_ps": 26, "percent_of_heat": 3.5}, {"branch": 3, "at": "q = (1/9, 1/9, 1/9)", "equivalent_wavevectors": 8, "frequency_cm-1": 46, "speed_km_per_s": 4.4, "lifetime_ps": 46, "percent_of_heat": 3.0}, {"branch": 3, "at": "q = (2/9, 0, 1/9)", "equivalent_wavevectors": 12, "frequency_cm-1": 60, "speed_km_per_s": 4.2, "lifetime_ps": 28, "percent_of_heat": 2.1}, {"branch": 2, "at": "q = (2/9, 1/9, 1/9)", "equivalent_wavevectors": 24, "frequency_cm-1": 41, "speed_km_per_s": 2.8, "lifetime_ps": 30, "percent_of_heat": 2.0}, {"branch": 3, "at": "q = (2/9, 1/9, 0)", "equivalent_wavevectors": 12, "frequency_cm-1": 60, "speed_km_per_s": 4.1, "lifetime_ps": 27, "percent_of_heat": 2.0}, {"branch": 1, "at": "q = (2/9, 2/9, 1/9)", "equivalent_wavevectors": 24, "frequency_cm-1": 48, "speed_km_per_s": 2.5, "lifetime_ps": 35, "percent_of_heat": 1.8}], "heat_capacity_weighted_anharmonic_linewidth_percent_of_frequency": 1.1, "cubic_forces_at_classical_thermal_displacements_percent_of_harmonic": 23, "four_phonon_percent_of_heat_carrying_phonons_scattering": 7, "tunnelling_percent_of_conductivity": 2}, "structure": {"cell": {"a": 6.39}, "sites": [["Cr", "4a", 0.2655, 0.2655, 0.2655], ["As", "4a", 0.8689, 0.8689, 0.8689], ["Te", "4a", 0.6325, 0.6325, 0.6325]], "relaxed_in": "r²SCAN", "starting_structure": "a calculated one from the Alexandria database"}, "ground_state": {"method": "r²SCAN", "program": "dft", "energy_above_hull_meV_per_atom": 5, "magnetic_order": "ferromagnetic"}, "notes_on_the_results": {"notes": ["The conductivity would be 8% higher without four-phonon scattering, and unchanged in the relaxation-time approximation.", "Our own correction for the longest sound waves, which phono3py's mesh samples poorly, gives 7% of the conductivity.", "By the fitted force constants, the lowest optical mode at Γ is 89 cm⁻¹, with 60% of its kinetic energy on Te, 26% on As and 14% on Cr; and the lowest mode of the waves that double the cell, at X, is 64 cm⁻¹, moving the atoms mostly across the wavevector, with 55% of its kinetic energy on Te, 28% on As and 17% on Cr. A mode can be low because its atoms are heavy, so these shares needn't show which atom is held most loosely.", "A separate calculation of its harmonic spectrum, by frozen waves, found no imaginary mode at its own wavevectors.", "The remaining notes are on the crystal's structure and ground state.", "Without a U, the gap in r²SCAN of a compound with moments on an open d shell can be several times too narrow."]}, "run_times": {"this_property": ["Drawing of randomly displaced supercells: 1 s on 4 vCPUs (Intel Xeon).", "r²SCAN single point, 94 runs (spin-polarised): from 13 s (48 atoms, 4 k-points) to 84 s (60 atoms, 12 k-points) on 16 vCPUs (AMD EPYC), summing to 54 min.", "PBEsol+U single point, 14 runs (12 atoms, spin-polarised): from 6 s (3×3×3 k-mesh, light settings) to 36 s (256 k-points) on 4 vCPUs (AMD EPYC), summing to 3.4 min.", "PBEsol+U search for the lowest filling of the orbitals, 2 runs (12 atoms, 3×3×3 k-mesh, spin-polarised, light settings): 6 to 9 s each on 4 vCPUs (AMD EPYC).", "PBEsol+U relaxation (12 atoms, 5×5×5 k-mesh, spin-polarised, 5 steps): 14 s on 16 vCPUs (AMD EPYC).", "PBEsol+U single point with band energies, 4 runs (12 atoms, 250 k-points, spin-polarised): from 26 s (bands at 4 k-points) to 51 s (bands at 37 k-points) on 4 vCPUs (AMD EPYC), summing to 2.3 min.", "PBEsol+U single point with band energies (12 atoms, 250 k-points, bands at 42 k-points, spin-polarised): 18 s on 16 vCPUs (AMD EPYC).", "PBEsol+U DFPT permittivity and Born charges with their ground state (12 atoms, 250 k-points, further k-points of its own for the field's response, spin-polarised): 60 s on 16 vCPUs (AMD EPYC).", "phono3py and FourPhonon, phonon Boltzmann transport with three-phonon scattering and randomly sampled four-phonon processes, after a fit of force constants to given forces (12 atoms, 729 three-phonon q-points): 1.7 min on 16 vCPUs (AMD EPYC).", "Together these used 16 vCPU-hours."]}}